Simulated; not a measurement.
{"formula": "Lu2O3", "space_group": "Ia-3", "property": "core-level binding energy in X-ray photoemission", "of": {"line": "Lu 4d5/2"}, "method": {"name": "HSE06 without the valence electrons' spin–orbit coupling, with a core electron taken out of one atom in a supercell of 40 atoms, and the valence electrons relaxed (ΔSCF)", "program": "dft", "known_error": "In our tests without moments, this calculation in HSE06 put 15 measured lines of elements past Ti too low by 0.4 to 2.8 eV, so only differences between one element's crystals should be set against measurements."}, "notes": ["The hole leaves the supercell charged. The DFT code adds 0.65 eV for its periodic images, with the electrons' permittivity of 3.9 that it gives in r²SCAN.", "Counted from the valence band's top, an energy tells as much of that top as of the atom's charge, and a spectrum that is counted from the Fermi level would lie higher.", "The sites of Lu are numbered as the structure lists them, and a value without a site is the mean over its atoms.", "The energies are the calculation's own, with no measured line to set their scale. In the supercell, the DFT code's search for a lower state of the electrons was off. Satellites, vibrations and surfaces are left out.", "The remaining notes are on the crystal's structure and ground state.", "The gap in r²SCAN is typically 20 to 30% too narrow, by our tests."], "caution": "The crystal's structure or ground state is in some doubt; see the notes after the results.", "values": {"binding_energy_from_the_valence_band_top_eV": 187.59, "binding_energy_from_the_valence_band_top_by_site_eV": {"Lu1": 187.65, "Lu2": 187.57}, "counted_from": "the valence band's top"}, "structure": {"cell": {"a": 10.359}, "sites": [["Lu", "8a", 0, 0, 0], ["Lu", "24d", 0.2831, 0, 0.25], ["O", "48e", 0.0975, 0.1417, 0.6299]], "relaxed_in": "r²SCAN", "starting_structure": "a calculated one from the Materials Project"}, "ground_state": {"method": "r²SCAN", "program": "dft", "energy_above_hull_meV_per_atom": 0, "magnetic_order": "none"}, "notes_on_the_results": {"notes": ["The same calculation in plain r²SCAN gives a mean of 189.20 eV. Part of that difference is the core's own, and alike in all of the element's crystals.", "The remaining notes are on the crystal's structure and ground state.", "Learned potentials relaxed some other structures of this formula and put them higher, and DFT didn't calculate them, so one may still be lower."]}, "run_times": {"this_property": ["HSE06 single point (40 atoms, 2×2×2 k-mesh): 29 s on 16 vCPUs (AMD EPYC).", "r²SCAN DFPT permittivity and Born charges with their ground state (40 atoms, 3×3×3 k-mesh, 3×3×3 k-mesh for the density and further k-points of its own for the field's response): 56 s on 16 vCPUs (AMD EPYC).", "pydefect, image-charge correction: 2 s on 4 vCPUs (AMD EPYC).", "HSE06 ΔSCF core-level binding energy from a ground state and a spin-polarised core-hole run, 2 runs (40 atoms, 2×2×2 k-mesh): 7.5 to 18 min each on 16 vCPUs (AMD EPYC).", "r²SCAN single point (40 atoms, 2×2×2 k-mesh): 14 s on 4 vCPUs (AMD EPYC).", "r²SCAN ΔSCF core-level binding energy from a ground state and a spin-polarised core-hole run, 2 runs (40 atoms, 2×2×2 k-mesh): 34 to 50 s each on 16 vCPUs (AMD EPYC).", "Together these used 7.5 vCPU-hours."]}}